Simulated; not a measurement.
{"material": "amorphous B₅₆La₃₇Si₇ oxide", "nominal_atomic_percent": {"B": 22.09, "La": 14.6, "O": 60.55, "Si": 2.76}, "how_its_cells_were_made": "The learned potential PET-MAD-S 1.6 cooled 6 melts of about 100 atoms (starting temperature 3500 to 4200 K) at 95 to 110 K/ps, with its pressure corrected to DFT's, to 45% of their starting temperature, and then to 300 K in a few ps. VASP, in r²SCAN+rVV10 without spin, then relaxed each glass's atoms and volume at 0 K. Springs kept the hot anions from pairing. So fast a quench leaves more disorder than a real glass has, and the composition may really crystallise or unmix.", "cell": "Number 2 of 6. One cell's values scatter about the glass's.", "atoms_in_the_cell": {"B": 23, "La": 15, "O": 63, "Si": 3}, "structure": {"method": "A learned potential's quench, last relaxed in r²SCAN+rVV10 by our DFT code.", "cubic_cell_side_angstrom": 11.202, "positions_angstrom": {"B": [[6.74, 6.65, 6.3], [3.12, 6.78, 8.5], [2.42, 5.86, 3.84], [6.17, 2.63, 3.3], [8.13, 10.98, 5.67], [8.73, 3.61, 8.97], [10.68, 1.06, 1.94], [0.19, 10.41, 7.61], [10.4, 7.06, 1.77], [6.9, 3.96, 10.42], [6.38, 10.46, 7.41], [4.44, 9.6, 4.69], [2.2, 9.71, 1.64], [3.32, 2.32, 6.4], [0.01, 1.34, 6.55], [0.72, 6.97, 8.78], [7.76, 9.38, 10.7], [6.28, 0.09, 3.73], [10.6, 10.6, 4.91], [6.38, 8.09, 4.29], [0.55, 1.67, 11.12], [0.0, 3.46, 9.5], [7.48, 4.98, 4.82]], "La": [[1.4, 8.25, 4.82], [8.8, 9.59, 2.73], [10.86, 9.36, 10.63], [7.4, 1.23, 0.58], [8.98, 8.24, 7.43], [5.78, 7.43, 9.55], [0.4, 4.94, 6.78], [5.32, 4.98, 1.35], [5.03, 9.16, 1.79], [2.25, 0.56, 4.06], [9.71, 2.5, 4.27], [3.54, 3.3, 9.67], [2.09, 6.43, 0.64], [3.51, 10.36, 7.83], [6.49, 2.49, 6.51]], "O": [[1.33, 8.9, 1.07], [11.12, 0.65, 0.64], [6.47, 5.43, 5.66], [8.39, 1.15, 5.77], [1.01, 9.77, 6.75], [0.14, 0.63, 7.68], [4.0, 0.68, 9.87], [9.74, 8.09, 1.15], [10.31, 7.2, 3.21], [7.89, 3.56, 7.93], [4.89, 10.72, 4.03], [7.68, 10.31, 6.91], [11.11, 6.07, 1.25], [6.87, 2.83, 2.17], [5.64, 0.35, 7.06], [8.25, 8.56, 9.74], [3.03, 3.08, 5.23], [10.95, 2.63, 10.6], [6.65, 5.28, 10.55], [3.44, 4.48, 0.42], [0.0, 10.01, 3.86], [7.28, 10.6, 4.52], [1.81, 6.62, 7.93], [1.2, 3.84, 9.05], [8.21, 3.43, 10.27], [3.35, 2.1, 2.83], [6.98, 7.77, 5.5], [10.47, 9.77, 8.38], [1.01, 7.48, 9.99], [6.45, 9.28, 11.13], [2.77, 1.09, 6.41], [8.56, 10.34, 0.13], [11.13, 2.66, 6.35], [4.59, 7.15, 0.76], [6.57, 11.06, 2.31], [4.13, 2.88, 7.32], [9.35, 0.86, 2.26], [6.94, 8.13, 3.08], [0.33, 1.65, 2.78], [3.67, 8.01, 8.48], [10.55, 4.69, 4.48], [1.78, 10.46, 9.72], [5.92, 3.04, 10.69], [5.01, 8.36, 4.38], [1.89, 1.63, 10.93], [6.14, 1.51, 4.08], [7.01, 6.73, 7.59], [3.01, 10.65, 0.89], [1.96, 5.89, 5.11], [10.08, 3.85, 8.79], [9.41, 10.12, 5.35], [2.3, 6.96, 3.04], [10.7, 6.69, 8.3], [7.7, 3.66, 4.74], [5.83, 9.5, 8.18], [2.61, 9.66, 2.93], [8.26, 5.89, 4.15], [10.27, 6.95, 5.7], [3.06, 4.78, 3.23], [3.75, 5.74, 9.08], [11.13, 0.63, 5.31], [5.26, 3.66, 3.69], [3.36, 9.63, 5.47]], "Si": [[2.7, 0.19, 10.64], [3.63, 3.36, 3.75], [9.86, 6.14, 4.36]]}}, "density": {"method": "The volume that VASP's r²SCAN+rVV10 gave after the learned potential's quench.", "known_error": "It was 4% from the measured density (root mean square) in 45 oxide glasses and dense films.", "g_per_cm3": 4.05}, "thermal_conductivity": {"method": "Calculated by the harmonic theory of Allen and Feldman, in r²SCAN+rVV10 without spin, by our plane-wave PAW DFT code. That relaxed the cell's atoms again at its volume, to 0.003 eV/Å, and found its force constants by perturbation theory, at 500 eV and Γ. They were interpolated to 4×4×4 wavevectors, with the long-ranged forces of the Born charges. A mode's diffusivity sums its couplings to the others by the heat flux, and we gave that sum's delta function a Gaussian's standard deviation of 1.3 meV, which is four spacings of the lower half of the modes. The modes have Bose–Einstein statistics, and the structure is frozen at every temperature. Anharmonicity, the long free paths of sound waves, any electrons' heat and a film's interfaces are left out.", "known_error": "It usually reads low, and it failed its check on films. For about 55 bulk oxide glasses at room temperature, it gave a median 0.8 of the measured value, and 0.65 to 1.1 for eight in ten. About a quarter of those were measured as diffusivities, which we multiplied by our own heat capacities. For 19 oxide and nitride films the median was 0.8 too, but that range was 0.5 to 1.6, and it predicted the changes between one laboratory's films no better than assuming none. In–Zn and In–Ga–Zn oxides read 0.45 to 0.75, and no oxide of Hf or Zr could be checked. Other temperatures are nearly unchecked, and the cold values can be much lower still, as Si₃N₄'s was at 100 K.", "at_300_k_w_per_m_k": 0.492, "along_x_y_and_z_at_300_k_w_per_m_k": [0.509, 0.51, 0.458], "by_temperature_w_per_m_k": {"100 K": 0.314, "150 K": 0.392, "200 K": 0.439, "250 K": 0.47, "300 K": 0.492, "400 K": 0.524, "500 K": 0.546, "600 K": 0.562}}, "dielectric_response": {"method": "Perturbation theory in r²SCAN+rVV10 by our DFT code, on a shifted 2×2×2 mesh, with the ions' part from the harmonic modes at Γ. One soft mode can dominate that part in a cell.", "known_error": "These weren't themselves checked against measurements. In 356 oxide cells both constants were a median 2% above those of a method in VASP, whose static constant erred by about 25% against measured oxides. That one was 1.6 to 1.8 times too high for five of nine films with much La or Zr, and only 0.4 to 0.6 of the four highest measured constants, those of Nb₂O₅, SrTa₂O₆, LaLuO₃ and a bismuth borate.", "electronic_dielectric_constant": 3.01, "static_dielectric_constant": 10.5, "mean_born_charges_e": {"B": 2.23, "La": 3.98, "O": -1.91, "Si": 3.11}}, "run_times": ["r²SCAN+rVV10 relaxation, perturbation theory with a field and Allen–Feldman sums in our DFT code (104 atoms): 492 s on 16 vCPUs (AMD EPYC)."]}